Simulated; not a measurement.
{"material": "amorphous La₀.₉Zr₀.₁O₁.₅₅ on 4H-SiC", "family": "amorphous insulators on GaN and silicon carbide", "design": {"channel": "4H-SiC", "host": "La", "guest": "Zr", "share": 0.1, "nitrogen": 0}, "what": "one periodic stack of partly crystallised La₀.₉Zr₀.₁O₁.₅₅ and 4H-SiC(0001), with two interfaces", "formula": "La30Zr3C120H24O63Si120", "method": "Quenched from the melt with the learned potential PET-MAD, and partly relaxed in r²SCAN with the channel's inner planes held. The barriers use this stack's line-up, HSE06 edges for the channel, and dielectric-dependent PBE0 edges for the vibrating glass. The channel is two mirrored halves, whose backs are capped with hydrogen and face each other across a gap.", "check_against_measurements": {"summary": "Barriers for holes were compared with 18 photoemission values from three groups, mostly of simple oxides on GaN. A change of insulator within one group's values was 0.63 eV off, against 1.03 eV for predicting no change, but among the metal oxides alone it was hardly better than predicting no change. Barriers for electrons failed the same check (1.6 eV off, no better than no change), and oxynitrides, the interface's own dipole and the other properties are unchecked.", "properties": {"barrier for holes": {"bar": "missed, with an error in a change of 0.63 eV, where 0.5 was allowed and predicting no change gives 1.03", "least_change_taken_as_resolved": "0.65 eV"}}, "failed": {"barrier for electrons": "an error in a change of 1.63 eV, against a bar of 0.50 and 1.60 for predicting no change"}}, "known_limit": "Against 12 measured cases on GaN and SiC, ten of this method's conduction edges were within about 0.8 eV, as often high as low. MgO's was about 3 eV too low, and that of an oxide of Al and Ti 1.5 eV too high. So a change in the barrier for electrons between insulators was no better than predicting none.", "caveats": ["By our own rule, a cell is partly crystallised if its cations' strongest Bragg peak is over half a perfect crystal's. Glassy ones have 0.15 to 0.4 of it, and some lie between.", "The hybrid's gaps of these glasses can miss those of real films by about 2 eV either way. Silica's is 9.9 eV against a measured 8.9 (Afanas'ev and Stesmans, 2000), and MgO's barriers on GaN are 2.3 eV for holes and 0.1 for electrons, against a measured 1.2 and 2.8 (Supardan and colleagues, 2019)."], "quench_ps": 13.8, "partly_crystallised": true, "strongest_bragg_peak_of_the_cations": 0.542, "barriers_ev": {"electrons": 0.502, "holes": 1.475}, "r2scan_gap_at_one_k_point_ev": 1.813, "largest_force_left_ev_angstrom": 0.159, "structure_from_learned_potential": {"lattice_angstrom": [[9.228, 5.328, 0.0], [-9.228, 5.328, 0.0], [0.0, 0.0, 46.153]], "sites_fractional": [["Si", 0.0027, 0.498, 0.5941], ["Si", 0.1625, 0.8298, 0.5954], ["Si", 0.9966, 0.997, 0.5933], ["Si", 0.1637, 0.3279, 0.5949], ["Si", 0.3338, 0.6689, 0.5946], ["Si", 0.3293, 0.1632, 0.5939], ["Si", 0.4975, 0.4983, 0.595], ["Si", 0.6661, 0.8394, 0.5939], ["Si", 0.5016, 0.003, 0.5946], ["Si", 0.6715, 0.3356, 0.5952], ["Si", 0.8302, 0.6692, 0.594], ["Si", 0.834, 0.1665, 0.5898], ["C", 0.1664, 0.666, 0.5805], ["C", 0.3315, 0.9974, 0.5809], ["C", 0.1647, 0.1647, 0.5799], ["C", 0.3308, 0.4983, 0.5813], ["C", 0.4988, 0.8355, 0.5802], ["C", 0.5009, 0.3323, 0.5814], ["C", 0.6628, 0.6676, 0.5806], ["C", 0.8328, 0.9997, 0.5788], ["C", 0.6665, 0.1685, 0.5798], ["C", 0.8354, 0.502, 0.581], ["C", 0.9987, 0.8317, 0.58], ["C", 0.0018, 0.3334, 0.5795], ["Si", 0.1666, 0.6668, 0.5396], ["Si", 0.3327, 0.9991, 0.5398], ["Si", 0.1665, 0.1665, 0.5393], ["Si", 0.3329, 0.4997, 0.5399], ["Si", 0.4994, 0.8335, 0.5395], ["Si", 0.5003, 0.3333, 0.5399], ["Si", 0.6656, 0.6667, 0.5396], ["Si", 0.8332, 0.9999, 0.5385], ["Si", 0.6665, 0.167, 0.539], ["Si", 0.8337, 0.5005, 0.5397], ["Si", 0.0001, 0.8329, 0.5394], ["Si", 0.0006, 0.3334, 0.5388], ["C", 0.1667, 0.5, 0.5257], ["C", 0.3333, 0.8333, 0.5257], ["C", 0.1667, 1.0, 0.5257], ["C", 0.3333, 0.3333, 0.5257], ["C", 0.5, 0.6667, 0.5257], ["C", 0.5, 0.1667, 0.5257], ["C", 0.6667, 0.5, 0.5257], ["C", 0.8333, 0.8333, 0.5257], ["C", 0.6667, 1.0, 0.5257], ["C", 0.8333, 0.3333, 0.5257], ["C", 0.0, 0.6667, 0.5257], ["C", 0.0, 0.1667, 0.5257], ["Si", 0.1667, 0.5, 0.4847], ["Si", 0.3333, 0.8333, 0.4847], ["Si", 0.1667, 1.0, 0.4847], ["Si", 0.3333, 0.3333, 0.4847], ["Si", 0.5, 0.6667, 0.4847], ["Si", 0.5, 0.1667, 0.4847], ["Si", 0.6667, 0.5, 0.4847], ["Si", 0.8333, 0.8333, 0.4847], ["Si", 0.6667, 1.0, 0.4847], ["Si", 0.8333, 0.3333, 0.4847], ["Si", 0.0, 0.6667, 0.4847], ["Si", 0.0, 0.1667, 0.4847], ["C", 0.1667, 0.6667, 0.471], ["C", 0.3333, 0.0, 0.471], ["C", 0.1667, 0.1667, 0.471], ["C", 0.3333, 0.5, 0.471], ["C", 0.5, 0.8333, 0.471], ["C", 0.5, 0.3333, 0.471], ["C", 0.6667, 0.6667, 0.471], ["C", 0.8333, 0.0, 0.471], ["C", 0.6667, 0.1667, 0.471], ["C", 0.8333, 0.5, 0.471], ["C", 0.0, 0.8333, 0.471], ["C", 0.0, 0.3333, 0.471], ["Si", 0.1667, 0.6667, 0.4301], ["Si", 0.3333, 0.0, 0.4301], ["Si", 0.1667, 0.1667, 0.4301], ["Si", 0.3333, 0.5, 0.4301], ["Si", 0.5, 0.8333, 0.4301], ["Si", 0.5, 0.3333, 0.4301], ["Si", 0.6667, 0.6667, 0.4301], ["Si", 0.8333, 0.0, 0.4301], ["Si", 0.6667, 0.1667, 0.4301], ["Si", 0.8333, 0.5, 0.4301], ["Si", 0.0, 0.8333, 0.4301], ["Si", 0.0, 0.3333, 0.4301], ["C", 1.0, 0.5, 0.4166], ["C", 0.1667, 0.8333, 0.4166], ["C", 0.0, 0.0, 0.4166], ["C", 0.1667, 0.3333, 0.4166], ["C", 0.3333, 0.6667, 0.4166], ["C", 0.3333, 0.1667, 0.4166], ["C", 0.5, 0.5, 0.4166], ["C", 0.6667, 0.8333, 0.4166], ["C", 0.5, 1.0, 0.4166], ["C", 0.6667, 0.3333, 0.4166], ["C", 0.8333, 0.6667, 0.4166], ["C", 0.8333, 0.1667, 0.4166], ["Si", 1.0, 0.5, 0.3756], ["Si", 0.1667, 0.8333, 0.3756], ["Si", 0.0, 0.0, 0.3756], ["Si", 0.1667, 0.3333, 0.3756], ["Si", 0.3333, 0.6667, 0.3756], ["Si", 0.3333, 0.1667, 0.3756], ["Si", 0.5, 0.5, 0.3756], ["Si", 0.6667, 0.8333, 0.3756], ["Si", 0.5, 1.0, 0.3756], ["Si", 0.6667, 0.3333, 0.3756], ["Si", 0.8333, 0.6667, 0.3756], ["Si", 0.8333, 0.1667, 0.3756], ["C", 0.1667, 0.6667, 0.3619], ["C", 0.3333, 0.0, 0.3619], ["C", 0.1667, 0.1667, 0.3619], ["C", 0.3333, 0.5, 0.3619], ["C", 0.5, 0.8333, 0.3619], ["C", 0.5, 0.3333, 0.3619], ["C", 0.6667, 0.6667, 0.3619], ["C", 0.8333, 0.0, 0.3619], ["C", 0.6667, 0.1667, 0.3619], ["C", 0.8333, 0.5, 0.3619], ["C", 0.0, 0.8333, 0.3619], ["C", 0.0, 0.3333, 0.3619], ["H", 0.1667, 0.6667, 0.3387], ["H", 0.3333, 0.0, 0.3387], ["H", 0.1667, 0.1667, 0.3387], ["H", 0.3333, 0.5, 0.3387], ["H", 0.5, 0.8333, 0.3387], ["H", 0.5, 0.3333, 0.3387], ["H", 0.6667, 0.6667, 0.3387], ["H", 0.8333, 0.0, 0.3387], ["H", 0.6667, 0.1667, 0.3387], ["H", 0.8333, 0.5, 0.3387], ["H", 0.0, 0.8333, 0.3387], ["H", 0.0, 0.3333, 0.3387], ["Si", 0.0015, 0.5036, 0.0006], ["Si", 0.1691, 0.8381, 0.997], ["Si", 0.0018, 0.0036, 0.9989], ["Si", 0.1693, 0.3394, 0.0008], ["Si", 0.3383, 0.6685, 1.0], ["Si", 0.3311, 0.1735, 0.0003], ["Si", 0.4996, 0.5019, 0.0036], ["Si", 0.6697, 0.8364, 0.9997], ["Si", 0.5034, 0.9999, 0.9993], ["Si", 0.6597, 0.33, 0.9998], ["Si", 0.8289, 0.6622, 0.9996], ["Si", 0.8344, 0.1699, 0.9985], ["C", 0.1705, 0.672, 0.0127], ["C", 0.3351, 0.0038, 0.012], ["C", 0.165, 0.1692, 0.0142], ["C", 0.3343, 0.5033, 0.0153], ["C", 0.503, 0.835, 0.0137], ["C", 0.4989, 0.3349, 0.0148], ["C", 0.6683, 0.6703, 0.0141], ["C", 0.8349, 0.0033, 0.013], ["C", 0.6672, 0.1673, 0.0133], ["C", 0.8302, 0.4975, 0.0135], ["C", 0.9998, 0.8329, 0.012], ["C", 0.9995, 0.3353, 0.0135], ["Si", 0.1675, 0.6682, 0.054], ["Si", 0.3333, 0.0002, 0.0537], ["Si", 0.166, 0.1667, 0.0546], ["Si", 0.3336, 0.5006, 0.0554], ["Si", 0.5007, 0.8338, 0.0545], ["Si", 0.4998, 0.3335, 0.0552], ["Si", 0.6668, 0.6673, 0.0549], ["Si", 0.8337, 0.0008, 0.0541], ["Si", 0.667, 0.1667, 0.0542], ["Si", 0.8327, 0.4994, 0.0544], ["Si", 0.0003, 0.8332, 0.0536], ["Si", 0.9993, 0.3331, 0.0544], ["C", 0.1667, 0.5, 0.0681], ["C", 0.3333, 0.8333, 0.0681], ["C", 0.1667, 1.0, 0.0681], ["C", 0.3333, 0.3333, 0.0681], ["C", 0.5, 0.6667, 0.0681], ["C", 0.5, 0.1667, 0.0681], ["C", 0.6667, 0.5, 0.0681], ["C", 0.8333, 0.8333, 0.0681], ["C", 0.6667, 1.0, 0.0681], ["C", 0.8333, 0.3333, 0.0681], ["C", 0.0, 0.6667, 0.0681], ["C", 0.0, 0.1667, 0.0681], ["Si", 0.1667, 0.5, 0.1091], ["Si", 0.3333, 0.8333, 0.1091], ["Si", 0.1667, 1.0, 0.1091], ["Si", 0.3333, 0.3333, 0.1091], ["Si", 0.5, 0.6667, 0.1091], ["Si", 0.5, 0.1667, 0.1091], ["Si", 0.6667, 0.5, 0.1091], ["Si", 0.8333, 0.8333, 0.1091], ["Si", 0.6667, 1.0, 0.1091], ["Si", 0.8333, 0.3333, 0.1091], ["Si", 0.0, 0.6667, 0.1091], ["Si", 0.0, 0.1667, 0.1091], ["C", 0.1667, 0.6667, 0.1228], ["C", 0.3333, 0.0, 0.1228], ["C", 0.1667, 0.1667, 0.1228], ["C", 0.3333, 0.5, 0.1228], ["C", 0.5, 0.8333, 0.1228], ["C", 0.5, 0.3333, 0.1228], ["C", 0.6667, 0.6667, 0.1228], ["C", 0.8333, 0.0, 0.1228], ["C", 0.6667, 0.1667, 0.1228], ["C", 0.8333, 0.5, 0.1228], ["C", 0.0, 0.8333, 0.1228], ["C", 0.0, 0.3333, 0.1228], ["Si", 0.1667, 0.6667, 0.1637], ["Si", 0.3333, 0.0, 0.1637], ["Si", 0.1667, 0.1667, 0.1637], ["Si", 0.3333, 0.5, 0.1637], ["Si", 0.5, 0.8333, 0.1637], ["Si", 0.5, 0.3333, 0.1637], ["Si", 0.6667, 0.6667, 0.1637], ["Si", 0.8333, 0.0, 0.1637], ["Si", 0.6667, 0.1667, 0.1637], ["Si", 0.8333, 0.5, 0.1637], ["Si", 0.0, 0.8333, 0.1637], ["Si", 0.0, 0.3333, 0.1637], ["C", 1.0, 0.5, 0.1772], ["C", 0.1667, 0.8333, 0.1772], ["C", 0.0, 0.0, 0.1772], ["C", 0.1667, 0.3333, 0.1772], ["C", 0.3333, 0.6667, 0.1772], ["C", 0.3333, 0.1667, 0.1772], ["C", 0.5, 0.5, 0.1772], ["C", 0.6667, 0.8333, 0.1772], ["C", 0.5, 1.0, 0.1772], ["C", 0.6667, 0.3333, 0.1772], ["C", 0.8333, 0.6667, 0.1772], ["C", 0.8333, 0.1667, 0.1772], ["Si", 1.0, 0.5, 0.2182], ["Si", 0.1667, 0.8333, 0.2182], ["Si", 0.0, 0.0, 0.2182], ["Si", 0.1667, 0.3333, 0.2182], ["Si", 0.3333, 0.6667, 0.2182], ["Si", 0.3333, 0.1667, 0.2182], ["Si", 0.5, 0.5, 0.2182], ["Si", 0.6667, 0.8333, 0.2182], ["Si", 0.5, 1.0, 0.2182], ["Si", 0.6667, 0.3333, 0.2182], ["Si", 0.8333, 0.6667, 0.2182], ["Si", 0.8333, 0.1667, 0.2182], ["C", 0.1667, 0.6667, 0.2319], ["C", 0.3333, 0.0, 0.2319], ["C", 0.1667, 0.1667, 0.2319], ["C", 0.3333, 0.5, 0.2319], ["C", 0.5, 0.8333, 0.2319], ["C", 0.5, 0.3333, 0.2319], ["C", 0.6667, 0.6667, 0.2319], ["C", 0.8333, 0.0, 0.2319], ["C", 0.6667, 0.1667, 0.2319], ["C", 0.8333, 0.5, 0.2319], ["C", 0.0, 0.8333, 0.2319], ["C", 0.0, 0.3333, 0.2319], ["H", 0.1667, 0.6667, 0.2551], ["H", 0.3333, 0.0, 0.2551], ["H", 0.1667, 0.1667, 0.2551], ["H", 0.3333, 0.5, 0.2551], ["H", 0.5, 0.8333, 0.2551], ["H", 0.5, 0.3333, 0.2551], ["H", 0.6667, 0.6667, 0.2551], ["H", 0.8333, 0.0, 0.2551], ["H", 0.6667, 0.1667, 0.2551], ["H", 0.8333, 0.5, 0.2551], ["H", 0.0, 0.8333, 0.2551], ["H", 0.0, 0.3333, 0.2551], ["O", 0.3106, 0.3504, 0.6863], ["O", 0.1513, 0.3156, 0.6301], ["La", 0.6382, 0.6888, 0.6602], ["La", 0.9626, 0.2142, 0.7339], ["O", 0.718, 0.9905, 0.8507], ["O", 0.5579, 0.3327, 0.8549], ["La", 0.4602, 0.7674, 0.8623], ["O", 0.2724, 0.038, 0.6883], ["La", 0.5137, 0.2895, 0.8015], ["O", 0.0067, 0.0088, 0.9639], ["O", 0.1705, 0.1052, 0.8354], ["O", 0.5196, 0.7749, 0.8087], ["O", 0.8986, 0.3838, 0.6892], ["O", 0.2354, 0.1211, 0.9031], ["La", 0.0955, 0.22, 0.9285], ["La", 0.3932, 0.0871, 0.9333], ["La", 0.8216, 0.3902, 0.9326], ["O", 0.9962, 0.2331, 0.7935], ["La", 0.3096, 0.045, 0.738], ["O", 0.6821, 0.5104, 0.6854], ["O", 0.6416, 0.144, 0.9123], ["La", 0.3167, 0.5674, 0.7951], ["La", 0.3232, 0.3076, 0.8668], ["O", 0.2189, 0.6706, 0.8797], ["O", 0.337, 0.6764, 0.6299], ["O", 0.9031, 0.4125, 0.8549], ["O", 0.3271, 0.3464, 0.7925], ["O", 0.0096, 0.4841, 0.6293], ["La", 0.7274, 0.0065, 0.799], ["La", 0.1044, 0.6282, 0.7372], ["O", 0.9386, 0.6191, 0.9093], ["O", 0.5126, 0.9932, 0.9639], ["La", 0.7741, 0.1764, 0.6587], ["O", 0.5162, 0.0198, 0.6297], ["La", 0.3699, 0.4045, 0.7347], ["O", 0.2825, 0.5078, 0.8441], ["O", 0.0031, 0.5122, 0.9657], ["La", 0.5321, 0.8219, 0.7307], ["O", 0.1851, 0.3621, 0.9666], ["La", 0.9398, 0.0037, 0.8608], ["O", 0.6948, 0.6607, 0.9006], ["La", 0.7244, 0.3785, 0.7221], ["La", 0.6449, 0.1635, 0.8608], ["O", 0.5922, 0.158, 0.6902], ["O", 0.975, 0.803, 0.8538], ["La", 0.9321, 0.5939, 0.6613], ["O", 0.8045, 0.6444, 0.9647], ["O", 0.2055, 0.4785, 0.7423], ["La", 0.3435, 0.8826, 0.6645], ["O", 0.1531, 0.6709, 0.6869], ["O", 0.2706, 0.042, 0.7886], ["La", 0.4908, 0.2891, 0.6629], ["La", 0.9112, 0.4178, 0.8014], ["O", 0.8197, 0.6723, 0.6291], ["O", 0.6745, 0.836, 0.9639], ["O", 0.0711, 0.2475, 0.8729], ["O", 0.6729, 0.8608, 0.6286], ["O", 0.1537, 0.8177, 0.6307], ["O", 0.5488, 0.6335, 0.7533], ["La", 0.2227, 0.5021, 0.6646], ["O", 0.9821, 0.9884, 0.6278], ["O", 0.7484, 0.0017, 0.7485], ["Zr", 0.1267, 0.1392, 0.7929], ["O", 0.8952, 0.3785, 0.7524], ["O", 0.1344, 0.6431, 0.7977], ["O", 0.5144, 0.8154, 0.9128], ["O", 0.6772, 0.1984, 0.8087], ["O", 0.8302, 0.1689, 0.9626], ["O", 0.742, 0.5169, 0.8038], ["O", 0.3297, 0.4537, 0.9052], ["O", 0.4949, 0.4943, 0.6307], ["Zr", 0.0989, 0.4524, 0.8711], ["O", 0.9212, 0.119, 0.687], ["La", 0.195, 0.8796, 0.8289], ["O", 0.1768, 0.847, 0.961], ["La", 0.7824, 0.708, 0.7743], ["O", 0.6346, 0.3151, 0.9649], ["O", 0.3518, 0.6645, 0.965], ["O", 0.042, 0.4156, 0.9131], ["La", 0.9148, 0.8099, 0.93], ["La", 0.117, 0.109, 0.6648], ["O", 0.4149, 0.9604, 0.852], ["O", 0.3283, 0.191, 0.9655], ["O", 0.1502, 0.1537, 0.7469], ["La", 0.1888, 0.6597, 0.9308], ["O", 0.3182, 0.1571, 0.629], ["O", 0.5014, 0.2794, 0.7488], ["O", 0.4634, 0.7183, 0.6866], ["O", 0.6861, 0.3352, 0.6306], ["La", 0.7983, 0.5785, 0.866], ["O", 0.9229, 0.9413, 0.7989], ["La", 0.5076, 0.5961, 0.9356], ["Zr", 0.6782, 0.9892, 0.9333], ["O", 0.8527, 0.0016, 0.9119], ["O", 0.3358, 0.8434, 0.741], ["O", 0.8908, 0.6454, 0.7409]]}, "structure_after_r2scan": {"lattice_angstrom": [[9.228, 5.328, 0.0], [-9.228, 5.328, 0.0], [0.0, 0.0, 46.153]], "sites_fractional": [["Si", 0.0022, 0.4982, 0.5936], ["Si", 0.1638, 0.8303, 0.5956], ["Si", 0.9984, 0.9968, 0.5932], ["Si", 0.1645, 0.3265, 0.5945], ["Si", 0.3338, 0.6693, 0.5941], ["Si", 0.3303, 0.1637, 0.5938], ["Si", 0.4982, 0.4999, 0.5955], ["Si", 0.6645, 0.8375, 0.5938], ["Si", 0.5009, 0.0012, 0.5945], ["Si", 0.6728, 0.3375, 0.5947], ["Si", 0.8319, 0.6693, 0.5937], ["Si", 0.8342, 0.1655, 0.5839], ["C", 0.1662, 0.6658, 0.5803], ["C", 0.3325, 0.9979, 0.5809], ["C", 0.1653, 0.1642, 0.5797], ["C", 0.331, 0.4982, 0.5814], ["C", 0.4992, 0.8353, 0.5799], ["C", 0.5017, 0.3334, 0.5816], ["C", 0.6639, 0.6677, 0.5807], ["C", 0.8329, 0.9986, 0.5788], ["C", 0.6674, 0.1683, 0.5799], ["C", 0.836, 0.5023, 0.5805], ["C", 0.9999, 0.8322, 0.58], ["C", 0.0017, 0.3324, 0.5793], ["Si", 0.1665, 0.6672, 0.5397], ["Si", 0.3323, 0.9985, 0.5399], ["Si", 0.1669, 0.1662, 0.5393], ["Si", 0.3333, 0.4995, 0.54], ["Si", 0.4989, 0.833, 0.5394], ["Si", 0.5006, 0.334, 0.5401], ["Si", 0.6653, 0.6664, 0.5398], ["Si", 0.8332, 0.9988, 0.5379], ["Si", 0.6657, 0.1668, 0.5383], ["Si", 0.8339, 0.5012, 0.5396], ["Si", 0.0008, 0.8331, 0.5395], ["Si", 0.0014, 0.334, 0.5381], ["C", 0.1667, 0.5, 0.5257], ["C", 0.3333, 0.8333, 0.5257], ["C", 0.1667, 1.0, 0.5257], ["C", 0.3333, 0.3333, 0.5257], ["C", 0.5, 0.6667, 0.5257], ["C", 0.5, 0.1667, 0.5257], ["C", 0.6667, 0.5, 0.5257], ["C", 0.8333, 0.8333, 0.5257], ["C", 0.6667, 1.0, 0.5257], ["C", 0.8333, 0.3333, 0.5257], ["C", 0.0, 0.6667, 0.5257], ["C", 0.0, 0.1667, 0.5257], ["Si", 0.1667, 0.5, 0.4847], ["Si", 0.3333, 0.8333, 0.4847], ["Si", 0.1667, 1.0, 0.4847], ["Si", 0.3333, 0.3333, 0.4847], ["Si", 0.5, 0.6667, 0.4847], ["Si", 0.5, 0.1667, 0.4847], ["Si", 0.6667, 0.5, 0.4847], ["Si", 0.8333, 0.8333, 0.4847], ["Si", 0.6667, 1.0, 0.4847], ["Si", 0.8333, 0.3333, 0.4847], ["Si", 0.0, 0.6667, 0.4847], ["Si", 0.0, 0.1667, 0.4847], ["C", 0.1667, 0.6667, 0.471], ["C", 0.3333, 0.0, 0.471], ["C", 0.1667, 0.1667, 0.471], ["C", 0.3333, 0.5, 0.471], ["C", 0.5, 0.8333, 0.471], ["C", 0.5, 0.3333, 0.471], ["C", 0.6667, 0.6667, 0.471], ["C", 0.8333, 0.0, 0.471], ["C", 0.6667, 0.1667, 0.471], ["C", 0.8333, 0.5, 0.471], ["C", 0.0, 0.8333, 0.471], ["C", 0.0, 0.3333, 0.471], ["Si", 0.1667, 0.6667, 0.4301], ["Si", 0.3333, 0.0, 0.4301], ["Si", 0.1667, 0.1667, 0.4301], ["Si", 0.3333, 0.5, 0.4301], ["Si", 0.5, 0.8333, 0.4301], ["Si", 0.5, 0.3333, 0.4301], ["Si", 0.6667, 0.6667, 0.4301], ["Si", 0.8333, 0.0, 0.4301], ["Si", 0.6667, 0.1667, 0.4301], ["Si", 0.8333, 0.5, 0.4301], ["Si", 0.0, 0.8333, 0.4301], ["Si", 0.0, 0.3333, 0.4301], ["C", 1.0, 0.5, 0.4166], ["C", 0.1667, 0.8333, 0.4166], ["C", 0.0, 0.0, 0.4166], ["C", 0.1667, 0.3333, 0.4166], ["C", 0.3333, 0.6667, 0.4166], ["C", 0.3333, 0.1667, 0.4166], ["C", 0.5, 0.5, 0.4166], ["C", 0.6667, 0.8333, 0.4166], ["C", 0.5, 1.0, 0.4166], ["C", 0.6667, 0.3333, 0.4166], ["C", 0.8333, 0.6667, 0.4166], ["C", 0.8333, 0.1667, 0.4166], ["Si", 1.0, 0.5, 0.3756], ["Si", 0.1667, 0.8333, 0.3756], ["Si", 0.0, 0.0, 0.3756], ["Si", 0.1667, 0.3333, 0.3756], ["Si", 0.3333, 0.6667, 0.3756], ["Si", 0.3333, 0.1667, 0.3756], ["Si", 0.5, 0.5, 0.3756], ["Si", 0.6667, 0.8333, 0.3756], ["Si", 0.5, 1.0, 0.3756], ["Si", 0.6667, 0.3333, 0.3756], ["Si", 0.8333, 0.6667, 0.3756], ["Si", 0.8333, 0.1667, 0.3756], ["C", 0.1667, 0.6667, 0.3619], ["C", 0.3333, 0.0, 0.3619], ["C", 0.1667, 0.1667, 0.3619], ["C", 0.3333, 0.5, 0.3619], ["C", 0.5, 0.8333, 0.3619], ["C", 0.5, 0.3333, 0.3619], ["C", 0.6667, 0.6667, 0.3619], ["C", 0.8333, 0.0, 0.3619], ["C", 0.6667, 0.1667, 0.3619], ["C", 0.8333, 0.5, 0.3619], ["C", 0.0, 0.8333, 0.3619], ["C", 0.0, 0.3333, 0.3619], ["H", 0.1667, 0.6667, 0.3387], ["H", 0.3333, 0.0, 0.3387], ["H", 0.1667, 0.1667, 0.3387], ["H", 0.3333, 0.5, 0.3387], ["H", 0.5, 0.8333, 0.3387], ["H", 0.5, 0.3333, 0.3387], ["H", 0.6667, 0.6667, 0.3387], ["H", 0.8333, 0.0, 0.3387], ["H", 0.6667, 0.1667, 0.3387], ["H", 0.8333, 0.5, 0.3387], ["H", 0.0, 0.8333, 0.3387], ["H", 0.0, 0.3333, 0.3387], ["Si", 0.0014, 0.5016, 0.0007], ["Si", 0.168, 0.835, 0.9972], ["Si", 0.0006, 0.0005, 0.9992], ["Si", 0.1663, 0.3355, 0.001], ["Si", 0.3396, 0.6677, 1.0], ["Si", 0.3283, 0.1703, 0.0], ["Si", 0.4983, 0.4991, 0.0098], ["Si", 0.6681, 0.8369, 0.0], ["Si", 0.5023, 0.9986, 0.9991], ["Si", 0.6621, 0.3303, 0.9995], ["Si", 0.829, 0.6616, 0.9991], ["Si", 0.8336, 0.1676, 0.9988], ["C", 0.1708, 0.6698, 0.0126], ["C", 0.334, 0.0023, 0.0118], ["C", 0.164, 0.1671, 0.0143], ["C", 0.3331, 0.5006, 0.0154], ["C", 0.502, 0.8344, 0.014], ["C", 0.4984, 0.3322, 0.0145], ["C", 0.6662, 0.6681, 0.0138], ["C", 0.8344, 0.0014, 0.0132], ["C", 0.6664, 0.1664, 0.0131], ["C", 0.8306, 0.4977, 0.0134], ["C", 0.9988, 0.8307, 0.0121], ["C", 0.9985, 0.3335, 0.0138], ["Si", 0.1678, 0.6682, 0.0539], ["Si", 0.3328, 0.9997, 0.0536], ["Si", 0.1653, 0.1659, 0.0545], ["Si", 0.3325, 0.5001, 0.056], ["Si", 0.5004, 0.8343, 0.0545], ["Si", 0.4996, 0.3321, 0.0557], ["Si", 0.6673, 0.6678, 0.0555], ["Si", 0.8336, 0.001, 0.0541], ["Si", 0.6673, 0.1666, 0.054], ["Si", 0.8332, 0.4994, 0.0542], ["Si", 0.0004, 0.8325, 0.0536], ["Si", 0.9987, 0.3323, 0.0543], ["C", 0.1667, 0.5, 0.0681], ["C", 0.3333, 0.8333, 0.0681], ["C", 0.1667, 1.0, 0.0681], ["C", 0.3333, 0.3333, 0.0681], ["C", 0.5, 0.6667, 0.0681], ["C", 0.5, 0.1667, 0.0681], ["C", 0.6667, 0.5, 0.0681], ["C", 0.8333, 0.8333, 0.0681], ["C", 0.6667, 1.0, 0.0681], ["C", 0.8333, 0.3333, 0.0681], ["C", 0.0, 0.6667, 0.0681], ["C", 0.0, 0.1667, 0.0681], ["Si", 0.1667, 0.5, 0.1091], ["Si", 0.3333, 0.8333, 0.1091], ["Si", 0.1667, 1.0, 0.1091], ["Si", 0.3333, 0.3333, 0.1091], ["Si", 0.5, 0.6667, 0.1091], ["Si", 0.5, 0.1667, 0.1091], ["Si", 0.6667, 0.5, 0.1091], ["Si", 0.8333, 0.8333, 0.1091], ["Si", 0.6667, 1.0, 0.1091], ["Si", 0.8333, 0.3333, 0.1091], ["Si", 0.0, 0.6667, 0.1091], ["Si", 0.0, 0.1667, 0.1091], ["C", 0.1667, 0.6667, 0.1228], ["C", 0.3333, 0.0, 0.1228], ["C", 0.1667, 0.1667, 0.1228], ["C", 0.3333, 0.5, 0.1228], ["C", 0.5, 0.8333, 0.1228], ["C", 0.5, 0.3333, 0.1228], ["C", 0.6667, 0.6667, 0.1228], ["C", 0.8333, 0.0, 0.1228], ["C", 0.6667, 0.1667, 0.1228], ["C", 0.8333, 0.5, 0.1228], ["C", 0.0, 0.8333, 0.1228], ["C", 0.0, 0.3333, 0.1228], ["Si", 0.1667, 0.6667, 0.1637], ["Si", 0.3333, 0.0, 0.1637], ["Si", 0.1667, 0.1667, 0.1637], ["Si", 0.3333, 0.5, 0.1637], ["Si", 0.5, 0.8333, 0.1637], ["Si", 0.5, 0.3333, 0.1637], ["Si", 0.6667, 0.6667, 0.1637], ["Si", 0.8333, 0.0, 0.1637], ["Si", 0.6667, 0.1667, 0.1637], ["Si", 0.8333, 0.5, 0.1637], ["Si", 0.0, 0.8333, 0.1637], ["Si", 0.0, 0.3333, 0.1637], ["C", 1.0, 0.5, 0.1772], ["C", 0.1667, 0.8333, 0.1772], ["C", 0.0, 0.0, 0.1772], ["C", 0.1667, 0.3333, 0.1772], ["C", 0.3333, 0.6667, 0.1772], ["C", 0.3333, 0.1667, 0.1772], ["C", 0.5, 0.5, 0.1772], ["C", 0.6667, 0.8333, 0.1772], ["C", 0.5, 1.0, 0.1772], ["C", 0.6667, 0.3333, 0.1772], ["C", 0.8333, 0.6667, 0.1772], ["C", 0.8333, 0.1667, 0.1772], ["Si", 1.0, 0.5, 0.2182], ["Si", 0.1667, 0.8333, 0.2182], ["Si", 0.0, 0.0, 0.2182], ["Si", 0.1667, 0.3333, 0.2182], ["Si", 0.3333, 0.6667, 0.2182], ["Si", 0.3333, 0.1667, 0.2182], ["Si", 0.5, 0.5, 0.2182], ["Si", 0.6667, 0.8333, 0.2182], ["Si", 0.5, 1.0, 0.2182], ["Si", 0.6667, 0.3333, 0.2182], ["Si", 0.8333, 0.6667, 0.2182], ["Si", 0.8333, 0.1667, 0.2182], ["C", 0.1667, 0.6667, 0.2319], ["C", 0.3333, 0.0, 0.2319], ["C", 0.1667, 0.1667, 0.2319], ["C", 0.3333, 0.5, 0.2319], ["C", 0.5, 0.8333, 0.2319], ["C", 0.5, 0.3333, 0.2319], ["C", 0.6667, 0.6667, 0.2319], ["C", 0.8333, 0.0, 0.2319], ["C", 0.6667, 0.1667, 0.2319], ["C", 0.8333, 0.5, 0.2319], ["C", 0.0, 0.8333, 0.2319], ["C", 0.0, 0.3333, 0.2319], ["H", 0.1667, 0.6667, 0.2551], ["H", 0.3333, 0.0, 0.2551], ["H", 0.1667, 0.1667, 0.2551], ["H", 0.3333, 0.5, 0.2551], ["H", 0.5, 0.8333, 0.2551], ["H", 0.5, 0.3333, 0.2551], ["H", 0.6667, 0.6667, 0.2551], ["H", 0.8333, 0.0, 0.2551], ["H", 0.6667, 0.1667, 0.2551], ["H", 0.8333, 0.5, 0.2551], ["H", 0.0, 0.8333, 0.2551], ["H", 0.0, 0.3333, 0.2551], ["O", 0.3104, 0.3424, 0.6868], ["O", 0.1475, 0.3107, 0.6296], ["La", 0.6574, 0.6983, 0.6607], ["La", 0.9435, 0.1766, 0.7333], ["O", 0.7184, 0.9753, 0.851], ["O", 0.5624, 0.3242, 0.8539], ["La", 0.4661, 0.76, 0.8625], ["O", 0.275, 0.0328, 0.6872], ["La", 0.5217, 0.2793, 0.8001], ["O", 0.0074, 0.0035, 0.9643], ["O", 0.1714, 0.0933, 0.8358], ["O", 0.521, 0.759, 0.8072], ["O", 0.9084, 0.3834, 0.6891], ["O", 0.2067, 0.0724, 0.9048], ["La", 0.1072, 0.2109, 0.9296], ["La", 0.3916, 0.0805, 0.9335], ["La", 0.8261, 0.3756, 0.9329], ["O", 0.9998, 0.2233, 0.7943], ["La", 0.3041, 0.0329, 0.737], ["O", 0.6912, 0.5069, 0.6843], ["O", 0.6429, 0.136, 0.9122], ["La", 0.3141, 0.5499, 0.7977], ["La", 0.3255, 0.2933, 0.8663], ["O", 0.2238, 0.6573, 0.881], ["O", 0.3394, 0.681, 0.6292], ["O", 0.9033, 0.3966, 0.8557], ["O", 0.328, 0.3314, 0.7928], ["O", 0.0055, 0.4758, 0.6285], ["La", 0.7284, 0.9886, 0.7995], ["La", 0.1125, 0.614, 0.7337], ["O", 0.9394, 0.6056, 0.9099], ["O", 0.5095, 0.9893, 0.9638], ["La", 0.7819, 0.1835, 0.6583], ["O", 0.5198, 0.0227, 0.6294], ["La", 0.3749, 0.3897, 0.7356], ["O", 0.2919, 0.4926, 0.8474], ["O", 0.0026, 0.5093, 0.9658], ["La", 0.5144, 0.7805, 0.7335], ["O", 0.1829, 0.3607, 0.967], ["La", 0.943, 0.9912, 0.8622], ["O", 0.7074, 0.6645, 0.899], ["La", 0.734, 0.3791, 0.7221], ["La", 0.6482, 0.1526, 0.8602], ["O", 0.6084, 0.1675, 0.6885], ["O", 0.9746, 0.7888, 0.8533], ["La", 0.9412, 0.5927, 0.6608], ["O", 0.8009, 0.6489, 0.9643], ["O", 0.2736, 0.5317, 0.7449], ["La", 0.3533, 0.8802, 0.6648], ["O", 0.1648, 0.6601, 0.6842], ["O", 0.2608, 0.0223, 0.7878], ["La", 0.4983, 0.2901, 0.6622], ["La", 0.9151, 0.4021, 0.8007], ["O", 0.8244, 0.6698, 0.6289], ["O", 0.673, 0.8353, 0.9646], ["O", 0.0783, 0.2382, 0.8743], ["O", 0.6731, 0.8606, 0.6284], ["O", 0.1571, 0.8198, 0.6309], ["O", 0.5787, 0.6088, 0.7503], ["La", 0.2428, 0.5021, 0.663], ["O", 0.979, 0.989, 0.6276], ["O", 0.739, 0.9711, 0.7485], ["Zr", 0.1271, 0.126, 0.7932], ["O", 0.9125, 0.3696, 0.7508], ["O", 0.1384, 0.629, 0.8018], ["O", 0.5205, 0.8052, 0.913], ["O", 0.6806, 0.1837, 0.8082], ["O", 0.8288, 0.1647, 0.9629], ["O", 0.7484, 0.4971, 0.7989], ["O", 0.3541, 0.421, 0.9087], ["O", 0.4962, 0.501, 0.6313], ["Zr", 0.0999, 0.4405, 0.8716], ["O", 0.9154, 0.1027, 0.6861], ["La", 0.1955, 0.8649, 0.8285], ["O", 0.1742, 0.8399, 0.961], ["La", 0.8009, 0.7017, 0.7718], ["O", 0.6383, 0.3202, 0.9646], ["O", 0.3589, 0.6588, 0.9654], ["O", 0.0535, 0.4081, 0.9139], ["La", 0.9378, 0.8113, 0.9295], ["La", 0.1216, 0.1059, 0.6641], ["O", 0.4189, 0.9478, 0.8514], ["O", 0.3278, 0.19, 0.9652], ["O", 0.1431, 0.1428, 0.7469], ["La", 0.1944, 0.65, 0.9317], ["O", 0.3196, 0.1606, 0.6288], ["O", 0.5055, 0.263, 0.748], ["O", 0.4762, 0.7172, 0.6862], ["O", 0.6903, 0.3352, 0.6299], ["La", 0.8025, 0.5672, 0.8666], ["O", 0.9254, 0.9322, 0.7987], ["La", 0.5309, 0.5996, 0.9343], ["Zr", 0.6826, 0.9837, 0.9335], ["O", 0.8565, 0.9965, 0.913], ["O", 0.3337, 0.8389, 0.7354], ["O", 0.9152, 0.6495, 0.7371]]}, "definitions": "The barrier for holes is the channel's valence edge less the insulator's, and that for electrons is the insulator's conduction edge less the channel's. By our own rule, the glass's valence edge passes over one filled level for every 20 anions, which in oxides usually puts it 0.2 to 0.7 eV under the highest, and with nitrogen can put it further. Its conduction edge passes over up to as many empty levels that are spread over fewer than ten atoms.", "run_times": ["r²SCAN and HSE06 on the channel's crystal (8 atoms): 8 s on 16 vCPUs (Intel Xeon).", "melt, quench and vibrations of the glass with PET-MAD, 6 runs (92 atoms): 1,346 to 2,226 s each on 4 vCPUs (AMD EPYC).", "r²SCAN relaxation of the glass in the DFT code, 6 runs (92 atoms): 296 to 988 s each on 16 vCPUs (AMD EPYC, Intel Xeon).", "levels of the glass in the DFT code, once with HSE06 and twice with dielectric-dependent PBE0, 6 runs (92 atoms): 270 to 587 s each on 16 vCPUs (AMD EPYC, Intel Xeon).", "melt and quench of the insulator on the channel with PET-MAD, 10 runs (264 atoms): 1,138 to 2,673 s each on 16 vCPUs (AMD EPYC).", "r²SCAN relaxation of the stack in the DFT code, 10 runs (360 atoms): 321 to 1,353 s each on 16 vCPUs (Intel Xeon)."]}